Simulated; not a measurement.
{"formula": "Rh2S3", "space_group": "Pbcn", "property": "surface energy and band edges", "of": {"face": "(0 0 1)", "terminations": ["S, with S at 0.88 Å and Rh at 1.34 Å beneath it as cut", "S, with Rh at 0.45 Å beneath it as cut"]}, "method": {"name": "r²SCAN on a slab", "program": "dft"}, "notes": ["The cut breaks 15.6 Rh–S (2.31 to 2.42 Å) bonds per nm², for the two new faces together.", "The slab's two sides differ, so its energy and stress are their means, and any pair of numbers is in the order of the terminations.", "The slab is bare and stoichiometric. A learned potential (PET-OMat) chose its cut."], "caution": "Some of these results are doubtful; see the notes after them.", "structure": {"cell": {"a": 8.514, "b": 6.005, "c": 6.163}, "sites": [["Rh", "8d", 0.1064, 0.2487, 0.0327], ["S", "4c", 0, 0.548, 0.25], ["S", "8d", 0.1515, 0.1092, 0.3935]], "relaxed_in": "r²SCAN", "starting_structure": "a measured one from the Crystallography Open Database", "slab": {"atoms": 60, "thickness_A": 18.5, "surface_cell": {"a": 6.01, "b": 8.51, "gamma": 90.0}}}, "values": {"mean_surface_energy_J_per_m2": null, "ionisation_energy_eV": null, "electron_affinity_eV": null}, "ground_state": {"method": "r²SCAN", "program": "dft", "energy_above_hull_meV_per_atom": 0, "magnetic_order": "none"}, "notes_on_the_results": {"notes": ["As cut, the slab has an electric field inside, from a polar cut or from charge that passes between its sides, and it wasn't relaxed. Another termination of this face needn't have one. Such a field tilts a slab's levels, and makes its energy depend on its thickness. So its figures are unreliable, and none is given as a value.", "The remaining notes are on the crystal's structure and ground state.", "In r²SCAN, a gap as narrow as this crystal's is often half the real one, or less."], "on_the_method": {"known_error": "None applies, since it gives no value."}}, "run_times": {"this_property": ["The learned potential PET-OMat, first guess at the structure, which DFT may not use (20 atoms): 9 s on 4 vCPUs (AMD EPYC).", "The learned potential PET-OMat, screening and relaxations of candidate slabs, 3 runs (at most 128 atoms): from 58 s (1 face) to 4.1 min (12 faces) on 16 vCPUs, summing to 6.4 min.", "r²SCAN relaxation in a fixed cell, 6 runs (cell with vacuum): from 23 s (40 atoms, 12 k-points, 6 steps) to 55 s (60 atoms, 12 k-points, 5 steps) on 16 vCPUs (AMD EPYC), summing to 3.4 min.", "r²SCAN single point, 9 runs: from 19 s (40 atoms, 20 k-points, cell with vacuum) to 1.7 min (60 atoms, 63 k-points, cell with vacuum) on 16 vCPUs, summing to 6.0 min.", "r²SCAN single point, 6 runs: from 16 s (20 atoms, 100 k-points) to 31 s (40 atoms, 6 k-points, cell with vacuum) on 4 vCPUs (AMD EPYC), summing to 2.3 min.", "r²SCAN single point with band energies, 3 runs (60 atoms, cell with vacuum): from 57 s to 1.8 min (both of those: 20 k-points, bands at 20 k-points) on 16 vCPUs (AMD EPYC), summing to 3.7 min.", "r²SCAN single point with band energies (20 atoms, 64 k-points, bands at 1 k-point): 14 s on 4 vCPUs (AMD EPYC).", "HSE06 single point with band energies (20 atoms, 64 k-points, bands at 1 k-point): 29 s on 16 vCPUs (AMD EPYC).", "HSE06 single point, 3 runs (40 atoms, cell with vacuum): from 61 s to 1.9 min (both of those: 6 k-points) on 16 vCPUs (AMD EPYC), summing to 4.2 min.", "Together these used 6.6 vCPU-hours.", "These runs were for 4 cuts of its faces together."]}}